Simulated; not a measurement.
{"formula": "GeSiO4", "space_group": "I-4", "property": "surface energy and band edges", "of": {"face": "(1 0 1)", "terminations": ["half a plane of O, with GeO at 1.61 Å beneath it as cut", "half a plane of O, with SiO at 1.47 Å beneath it as cut"]}, "method": {"name": "r²SCAN on a slab", "program": "dft"}, "notes": ["The cut leaves half of one plane on each side, and a face that ends in a whole plane can have very different values.", "The cut breaks 2.3 Ge–O (1.74 Å) and 2.3 Si–O (1.62 Å) bonds per nm², for the two new faces together.", "The slab's two sides differ, so its energy and stress are their means, and any pair of numbers is in the order of the terminations.", "The slab is bare and stoichiometric. A learned potential (PET-OMat) chose its cut.", "The remaining notes are on the crystal's structure and ground state.", "The gap in r²SCAN is typically 20 to 30% too narrow, by our tests."], "caution": "Some of these results are doubtful; see the notes after them.", "values": {"mean_surface_energy_J_per_m2": null, "ionisation_energy_eV": null, "electron_affinity_eV": null}, "structure": {"cell": {"a": 4.965, "c": 7.439}, "sites": [["Ge", "2a", 0, 0, 0], ["Si", "2c", 0, 0.5, 0.25], ["O", "8g", 0.1288, 0.2606, 0.1294]], "relaxed_in": "r²SCAN", "starting_structure": "a calculated one from the Alexandria database", "slab": {"atoms": 72, "thickness_A": 24.8, "surface_cell": {"a": 5.11, "b": 8.69, "gamma": 91.9}}}, "ground_state": {"method": "r²SCAN", "program": "dft", "energy_above_hull_meV_per_atom": 50, "magnetic_order": "none"}, "notes_on_the_results": {"notes": ["As cut, the slab has an electric field inside, from a polar cut or from charge that passes between its sides, and it wasn't relaxed. Another termination of this face needn't have one. Such a field tilts a slab's levels, and makes its energy depend on its thickness. So its figures are unreliable, and none is given as a value."], "on_the_method": {"known_error": "None applies, since it gives no value."}}, "run_times": {"this_property": ["The learned potential PET-OMat, first guess at the structure, which DFT may not use (6 atoms): 10 s on 4 vCPUs (Intel Xeon).", "The learned potential PET-OMat, screening and relaxations of candidate slabs, 4 runs (at most 128 atoms): from 73 s (1 face) to 4.6 min (12 faces) on 16 vCPUs, summing to 9.7 min.", "r²SCAN relaxation in a fixed cell, 2 runs (30 atoms, 12 k-points, cell with vacuum): 31 s (6 steps) and 47 s (7 steps) on 4 vCPUs (AMD EPYC 9R45).", "r²SCAN relaxation in a fixed cell, 2 runs (12 k-points, cell with vacuum): 56 s (48 atoms, 11 steps) and 64 s (42 atoms, 12 steps) on 16 vCPUs (AMD EPYC).", "r²SCAN single point, 9 runs: from 7 s (6 atoms, 120 k-points) to 61 s (6 atoms, 1,936 k-points) on 4 vCPUs, summing to 3.0 min.", "r²SCAN single point, 13 runs: from 18 s (48 atoms, 15 k-points, cell with vacuum) to 4.1 min (72 atoms, 66 k-points, cell with vacuum) on 16 vCPUs (AMD EPYC), summing to 18 min.", "r²SCAN single point with band energies, 2 runs (cell with vacuum): 51 s (42 atoms, 12 k-points, bands at 29 k-points) and 56 s (48 atoms, 15 k-points, bands at 22 k-points) on 16 vCPUs (AMD EPYC).", "r²SCAN single point with band energies, 2 runs (6 atoms, bands at 1 k-point): 5 s (4×4×4 k-mesh) and 7 s (75 k-points) on 4 vCPUs (AMD EPYC).", "HSE06 single point with band energies (6 atoms, 4×4×4 k-mesh, bands at 1 k-point): 12 s on 16 vCPUs (Intel Xeon).", "HSE06 single point (30 atoms, 6 k-points, cell with vacuum): 3.8 min on 16 vCPUs (AMD EPYC).", "Together these used 9.8 vCPU-hours.", "These runs were for 5 cuts of its faces together."]}}